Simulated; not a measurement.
{"formula": "CaLaCu3", "space_group": "Cmcm", "property": "plasma frequency and Fermi velocity", "method": {"name": "r²SCAN", "program": "The DFT code and BoltzTraP2 26.3.1", "known_error": "In our tests on 28 metals, its plasma frequencies missed the measured ones by 13% in the median and were mostly too high, most of all in the magnets Fe and FeSn, at 1.7 and 2.6 times the measured."}, "notes": ["BoltzTraP2 interpolated the bands from 3232 irreducible k-points. The sums over the Fermi surface are at 300 K, without spin–orbit coupling. The plasma frequency is Drude's, unscreened. All electrons are taken to have one mean free path λ, which isn't calculated. Correlations that make electrons heavier are left out."], "structure": {"cell": {"a": 3.977, "b": 25.858, "c": 4.259}, "sites": [["Ca", "4c", 0, 0.2036, 0.25], ["La", "4c", 0, 0.9289, 0.25], ["Cu", "4c", 0, 0.3327, 0.25], ["Cu", "4c", 0, 0.524, 0.25], ["Cu", "4c", 0, 0.6191, 0.25]], "relaxed_in": "r²SCAN", "starting_structure": "a calculated one from the Alexandria database"}, "values": {"plasma_frequency_eV": 3.92, "rms_fermi_velocity_1e5_m_per_s": 4.67, "resistivity_times_mean_free_path_1e-16_ohm_m2": 16.2, "lowest_plasma_frequency_eV": 3.42, "highest_plasma_frequency_eV": 4.55, "resistivity_times_mean_free_path_along_best_axis_1e-16_ohm_m2": 12.5, "resistivity_times_mean_free_path_along_worst_axis_1e-16_ohm_m2": 22.1}, "ground_state": {"method": "r²SCAN", "program": "dft", "energy_above_hull_meV_per_atom": 12, "magnetic_order": "none"}, "notes_on_the_results": {"notes": ["The plasma frequency is 4.55 eV along c, 3.72 along a and 3.42 along b, with a root mean square of 3.92. On their own k-mesh, these sums have 0.59 states per eV and atom at the Fermi level.", "The resistivity times λ is 12.5 × 10⁻¹⁶ Ω m² along c, 16.6 along a and 22.1 along b, with a harmonic mean of 16.2."]}, "run_times": {"this_property": ["r²SCAN single point with band energies, 13 runs (10 atoms, 200 k-points): from 11 s (bands at 85 k-points) to 36 s (bands at 808 k-points) on 16 vCPUs (AMD EPYC), summing to 5.7 min.", "BoltzTraP2, band interpolation and Boltzmann transport, 4 runs (10 atoms, 9 bands): from 5 s (85 irreducible k-points) to 10 s (1,169 irreducible k-points) on 4 vCPUs (Intel Xeon), summing to 26 s.", "BoltzTraP2, band interpolation and Boltzmann transport (10 atoms, 9 bands, 3,232 irreducible k-points): 34 s on 32 vCPUs (Intel Xeon).", "Together these used 1.8 vCPU-hours."]}}